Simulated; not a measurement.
{"formula": "HgCdTe2", "space_group": "I-42d", "property": "Seebeck coefficient against doping and temperature", "of": {"carriers": "holes"}, "method": {"name": "Boltzmann equation at a constant relaxation time, on r²SCAN's bands with spin–orbit coupling and without rVV10", "program": "The DFT code and BoltzTraP2 26.3.1", "known_error": "In our tests on six undoped semimetals at 300 K, it had the wrong sign in four, and missed the measured coefficients by 9 to 177 μV/K. In later tests with the DFT code on ScAs and WSi₂, whose bands overlap by over 1 eV, it had the right signs, and missed their small coefficients by up to 7 μV/K. In our tests on 18 doped crystals with gaps under 1 eV in r²SCAN, it missed 76 measured coefficients by 24 μV/K in the median, and nine in ten by under 100."}, "notes": ["BoltzTraP2 interpolated the bands from 124 k-points that symmetry leaves distinct, and misses further points near the edges by about 1 meV.", "The undoped values hang on the gap, and the coefficient above all on the assumption that electrons and holes have the same relaxation time. At 300 K they hold only for a perfect crystal, since a real one's defects can outnumber so few carriers.", "Each mass is that of one parabolic band with as many holes and the same conductivity or Seebeck coefficient. Those are of the holes alone, and count the undoped crystal's own among them.", "The values without an axis are for grains of all orientations side by side.", "While one sign of carrier conducts, the coefficient depends on how the relaxation time changes with energy, and not on its length. The second set of values has scattering in proportion to the density of states, which in doped crystals missed measurements by more, nearly always falling short, and sometimes had the wrong sign.", "Doping only moves the Fermi level in the static crystal's bands, which is crude at 10²¹ per cm³. Phonon drag and polarons are left out, and whether the crystal can be so doped or so heated isn't calculated.", "The remaining notes are on the crystal's structure and ground state.", "The ground state's two gaps alone don't show whether spin–orbit coupling has inverted the bands.", "With spin–orbit coupling a gap in r²SCAN+rVV10 is usually too narrow, unless the bands are inverted, so it needn't be nearer the real one than the gap without."], "caution": "Some of these results are doubtful; see the notes after them.", "structure": {"cell": {"a": 6.517, "c": 13.057}, "sites": [["Hg", "4a", 0, 0, 0], ["Cd", "4b", 0, 0, 0.5], ["Te", "8d", 0.251, 0.25, 0.125]], "relaxed_in": "r²SCAN+rVV10", "starting_structure": "a calculated one from the Open Quantum Materials Database"}, "values": {"net_doping_per_cm3": [1e+18, 1e+19, 1e+20, 1e+21], "seebeck_coefficient_microvolt_per_K": {"300 K": [316, 252, 94, 28], "600 K": [-61, 257, 164, 58], "900 K": [-72, 102, 210, 86]}, "seebeck_coefficient_with_scattering_by_density_of_states_microvolt_per_K": {"300 K": [-303, 39, 58, 6], "600 K": [-97, -192, 29, 17], "900 K": [-62, -109, -109, 27]}, "seebeck_coefficient_by_axis_microvolt_per_K": {"a": {"300 K": [316, 252, 94, 28], "600 K": [-62, 256, 164, 58], "900 K": [-73, 102, 210, 85]}, "c": {"300 K": [317, 251, 95, 28], "600 K": [-61, 257, 164, 60], "900 K": [-72, 104, 211, 90]}}, "conductivity_over_relaxation_time_1e18_per_ohm_m_s": {"300 K": [0.066, 0.55, 5.2, 40], "600 K": [0.44, 0.6, 5.0, 40], "900 K": [1.2, 1.0, 4.8, 39]}, "conductivity_over_relaxation_time_by_axis_1e18_per_ohm_m_s": {"a": {"300 K": [0.066, 0.55, 5.2, 40], "600 K": [0.44, 0.6, 5.0, 40], "900 K": [1.2, 1.0, 4.8, 39]}, "c": {"300 K": [0.066, 0.55, 5.2, 40], "600 K": [0.44, 0.6, 5.0, 40], "900 K": [1.2, 1.0, 4.8, 39]}}, "undoped_seebeck_coefficient_microvolt_per_K": {"300 K": -168, "600 K": -107, "900 K": -87}, "undoped_seebeck_coefficient_with_scattering_by_density_of_states_microvolt_per_K": {"300 K": -148, "600 K": -73, "900 K": -56}, "undoped_seebeck_coefficient_by_axis_microvolt_per_K": {"a": {"300 K": -169, "600 K": -107, "900 K": -87}, "c": {"300 K": -168, "600 K": -107, "900 K": -86}}, "undoped_conductivity_over_relaxation_time_1e18_per_ohm_m_s": {"300 K": 0.089, "600 K": 0.55, "900 K": 1.3}, "undoped_conductivity_over_relaxation_time_by_axis_1e18_per_ohm_m_s": {"a": {"300 K": 0.089, "600 K": 0.55, "900 K": 1.3}, "c": {"300 K": 0.088, "600 K": 0.54, "900 K": 1.3}}, "undoped_carriers_of_each_sign_per_cm3": {"300 K": 9.1e+16, "600 K": 9.6e+17, "900 K": 3.2e+18}, "fermi_level_below_the_valence_band_top_eV": {"300 K": [-0.07, 0.0, 0.1, 0.41], "600 K": [-0.17, -0.07, 0.08, 0.4], "900 K": [-0.24, -0.16, 0.04, 0.38]}, "conductivity_mass_in_electron_masses": {"300 K": [0.51, 0.51, 0.54, 0.7], "600 K": [0.54, 0.55, 0.57, 0.71], "900 K": [0.58, 0.58, 0.6, 0.72]}, "seebeck_mass_in_electron_masses": {"300 K": [0.69, 0.7, 0.72, 0.94], "600 K": [0.73, 0.73, 0.76, 0.99], "900 K": [0.78, 0.78, 0.8, 1.0]}, "highest_power_factor_over_relaxation_time_1e10_W_per_m_K2_s": {"300 K": 4.8, "600 K": 14, "900 K": 29}, "doping_at_that_power_factor_per_cm3": {"300 K": 5e+19, "600 K": 2e+20, "900 K": 1e+21}, "seebeck_coefficient_at_that_power_factor_microvolt_per_K": {"300 K": 129, "600 K": 117, "900 K": 86}, "with_a_coefficient_of_at_least_100_microvolt_per_K": {"highest_power_factor_over_relaxation_time_1e10_W_per_m_K2_s": {"900 K": 29}, "doping_at_that_power_factor_per_cm3": {"900 K": 7e+20}, "seebeck_coefficient_at_that_power_factor_microvolt_per_K": {"900 K": 101}}, "gap_of_these_bands_eV": 0.12}, "ground_state": {"method": "r²SCAN+rVV10", "program": "dft", "energy_above_hull_meV_per_atom": 5, "magnetic_order": "none"}, "notes_on_the_results": {"notes": ["The undoped crystal's own electrons and holes change the coefficient by 10 μV/K or more up to 10¹⁸ per cm³ at 300 K, up to 10¹⁹ at 600 K and up to 10¹⁹ at 900 K, and the second set's often at heavier doping and lower temperature too. Those values, of which some even have their sign reversed, hang on the gap, and on giving electrons and holes the same relaxation time. r²SCAN usually makes a gap too narrow. HSE06 gives these bands a gap of 0.48 eV.", "The bands have a gap of 0.12 eV, against a gap of 0.38 eV without spin–orbit coupling. A narrow gap or an overlap can change much with the method, and these results with it.", "Within 0.3 eV of their top, the valence bands have maxima at Γ (one valley, shared by 2 bands).", "The highest power factor is sought among the dopings of 10¹⁷ to 10²¹ per cm³ that give the coefficient the carriers' own sign, and leave the Fermi level within 0.5 eV of the gap. At 900 K it is still rising at one of those limits. At 900 K its coefficient is under 100 μV/K in size, so the carriers' own conduction of heat would leave a poor thermoelectric.", "The remaining notes are on the crystal's structure and ground state.", "In r²SCAN+rVV10, a gap as narrow as this crystal's is often half the real one, or less."]}, "run_times": {"this_property": ["r²SCAN single point, 2 runs (8 atoms): 7 s (32 k-points) and 12 s (147 k-points) on 4 vCPUs (AMD EPYC).", "r²SCAN single point with band energies, 3 runs (8 atoms, 75 k-points): from 9 s (bands at 3 k-points) to 23 s (bands at 61 k-points) on 4 vCPUs (AMD EPYC), summing to 42 s.", "r²SCAN+SOC single point with band energies, 4 runs (8 atoms, 75 k-points): from 18 s (bands at 8 k-points) to 45 s (bands at 70 k-points) on 16 vCPUs (AMD EPYC), summing to 2.1 min.", "BoltzTraP2, band interpolation and Boltzmann transport (8 atoms, 8 bands, 124 irreducible k-points): 6 s on 4 vCPUs (AMD EPYC).", "BoltzTraP2, band interpolation and search for valleys (8 atoms, 8 bands, 124 irreducible k-points): 6 s on 4 vCPUs (AMD EPYC).", "Together these used 38 vCPU-minutes."]}}